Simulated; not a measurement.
{"formula": "Sr4CaF10", "space_group": "I4/m", "property": "lattice thermal conductivity", "of": {"temperature_K": 300}, "method": {"name": "the phonons' Boltzmann equation with three-phonon, four-phonon and isotope scattering, and wave-like tunnelling between branches, on forces from r²SCAN", "program": "The DFT code, phono3py 4.13 and FourPhonon 1.3, with our own scripts for the force constants", "known_error": "In our test of r²SCAN near 300 K on 44 crystals that are bonded in three dimensions, it lay typically 13% above single crystals' measured values and 50% above polycrystals', and one in ten was off by a factor of 2."}, "notes": ["Sr and Ca are ordered here on sites with like surroundings, over which a real sample may mix them at random. The conductivity is the ordered model's. Scattering by disorder is left out, so the disordered alloy's may be several times lower, above all where it mixes unlike masses.", "The conductivity is a mean over directions, for the perfect lattice as it is at 0 K, whether or not that survives to this temperature.", "The force constants were fitted to the forces in 92 randomly displaced supercells, with Born charges found by perturbation theory with r²SCAN.", "The strongest bonds set the cubic forces' share, which says little of a loosely held atom.", "The carriers' medians are weighted by the heat that each mode carries, and that of the free path needn't be the product of the other two. These medians follow whichever modes still carry the heat, so more scattering can raise them.", "Branches are counted from the lowest at each wavevector.", "The phonons' mesh has 450 wavevectors, and a listed mode's share of the heat is that of all its equivalent wavevectors together. The modes nearest Γ also stand for the longer waves that the mesh misses, so their shares, and those of the lowest frequencies, depend on the mesh.", "Tunnelling between branches is in the conductivity, and is left out of the shares of the heat and of the medians.", "An element's sites are numbered in the order in which the structure lists them.", "Wavevectors q are in the reciprocal axes of the conventional cell.", "The remaining notes are on the crystal's structure and ground state.", "The gap of a halide in r²SCAN is typically 25 to 35% too narrow, by our tests."], "structure": {"cell": {"a": 9.046, "c": 5.725}, "sites": [["Sr", "8h", 0.2021, 0.3993, 0], ["Ca", "2a", 0, 0, 0], ["F", "4d", 0, 0.5, 0.25], ["F", "16i", 0.0975, 0.194, 0.2422]], "relaxed_in": "r²SCAN", "starting_structure": "a calculated one from the Alexandria database"}, "values": {"conductivity_W_per_m_K": 5.0, "conductivity_by_axis_W_per_m_K": {"a": 4.8, "b": 4.8, "c": 5.2}, "isotopically_pure_conductivity_W_per_m_K": 5.0, "conductivity_in_100_nm_grains_W_per_m_K": 3.7, "conductivity_by_axis_within_one_100_nm_grain_W_per_m_K": {"a": 3.6, "b": 3.6, "c": 3.9}, "frequency_below_which_heat_is_carried_in_100_nm_grains_cm-1": {"50%": 80, "90%": 231}, "percent_of_heat_by_the_lowest_three_branches_in_100_nm_grains": 64, "lattice_thermal_diffusivity_mm2_per_s": 2.1, "isochoric_heat_capacity_MJ_per_m3_K": 2.39, "heat_carriers": {"median_free_path_nm": 26, "median_speed_km_per_s": 2.8, "median_lifetime_ps": 8.1, "percent_of_heat_capacity_that_carries_half_the_heat": 0.98}, "frequency_below_which_heat_is_carried_cm-1": {"50%": 62, "90%": 205}, "percent_of_heat_by_frequency_cm-1": {"0 to 50": 34, "50 to 100": 40, "100 to 150": 11, "150 to 200": 4, "200 to 250": 5, "250 to 300": 4, "over 300": 1}, "percent_of_heat_by_branch": {"1": 17, "2": 29, "3": 28, "4": 3, "5": 2, "6": 2, "7 to 45": 20}, "modes_that_carry_the_most_heat": [{"branch": 3, "at": "q = (1/5, 0, 0)", "equivalent_wavevectors": 4, "frequency_cm-1": 41, "speed_km_per_s": 5.5, "lifetime_ps": 29, "percent_of_heat": 6.0}, {"branch": 2, "at": "q = (1/5, 0, 1/9)", "equivalent_wavevectors": 8, "frequency_cm-1": 31, "speed_km_per_s": 3.1, "lifetime_ps": 55, "percent_of_heat": 5.7}, {"branch": 3, "at": "q = (1/5, 0, 1/9)", "equivalent_wavevectors": 8, "frequency_cm-1": 53, "speed_km_per_s": 5.3, "lifetime_ps": 12, "percent_of_heat": 3.7}, {"branch": 3, "at": "q = (0, 0, 1/9)", "equivalent_wavevectors": 2, "frequency_cm-1": 37, "speed_km_per_s": 5.6, "lifetime_ps": 41, "percent_of_heat": 3.7}, {"branch": 2, "at": "q = (1/5, 0, 0)", "equivalent_wavevectors": 4, "frequency_cm-1": 21, "speed_km_per_s": 3.0, "lifetime_ps": 38, "percent_of_heat": 2.3}, {"branch": 2, "at": "q = (1/5, 1/5, 1/9)", "equivalent_wavevectors": 8, "frequency_cm-1": 38, "speed_km_per_s": 3.0, "lifetime_ps": 26, "percent_of_heat": 2.3}, {"branch": 3, "at": "q = (1/5, 1/5, 0)", "equivalent_wavevectors": 4, "frequency_cm-1": 57, "speed_km_per_s": 5.3, "lifetime_ps": 14, "percent_of_heat": 2.3}, {"branch": 3, "at": "q = (1/5, 1/5, 1/9)", "equivalent_wavevectors": 8, "frequency_cm-1": 66, "speed_km_per_s": 5.2, "lifetime_ps": 7.0, "percent_of_heat": 1.9}], "heat_capacity_weighted_anharmonic_linewidth_percent_of_frequency": 2.7, "cubic_forces_at_classical_thermal_displacements_percent_of_harmonic": 21, "four_phonon_percent_of_heat_carrying_phonons_scattering": 7, "tunnelling_percent_of_conductivity": 11}, "ground_state": {"method": "r²SCAN", "program": "dft", "energy_above_hull_meV_per_atom": 8, "magnetic_order": "none"}, "notes_on_the_results": {"notes": ["The conductivity would be 8% higher without four-phonon scattering, and unchanged in the relaxation-time approximation.", "Our own correction for the longest sound waves, which phono3py's mesh samples poorly, gives 12% of the conductivity.", "The grains' walls are taken to scatter every phonon. The conductivity in grains includes 0.55 W/(m K) of tunnelling, which was calculated again with the walls' scattering added to the modes' widths. The values by axis within one grain include tunnelling.", "Tunnelling isn't calculated again for the mean values without four-phonon scattering and with one isotope of each element, but is held at 0.54 W/(m K).", "By the fitted force constants, the lowest optical mode at Γ is 123 cm⁻¹, moving the atoms mostly perpendicular to c, with 93% of its kinetic energy on Sr; and the lowest mode of the waves that double the cell, at q = (1/2, 1/2, 0), is 70 cm⁻¹, moving the atoms mostly along c, with 69% of its kinetic energy on Sr and 31% on F (22% on F2). A mode can be low because its atoms are heavy, so these shares needn't show which atom is held most loosely.", "A separate calculation of its harmonic spectrum, by frozen waves, found no imaginary mode at its own wavevectors."]}, "run_times": {"this_property": ["Drawing of randomly displaced supercells: 2 s on 4 vCPUs (AMD EPYC).", "r²SCAN single point, 34 runs: from 19 s (60 atoms, 4 k-points) to 28 s (45 atoms, 2×2×2 k-mesh) on 4 vCPUs (AMD EPYC), summing to 13 min.", "r²SCAN single point, 62 runs: from 9 s (75 atoms, 4 k-points) to 20 s (75 atoms, 2×2×2 k-mesh) on 16 vCPUs (AMD EPYC), summing to 12 min.", "r²SCAN DFPT permittivity and Born charges with their ground state (15 atoms, 45 k-points, further k-points of its own for the field's response): 11 s on 16 vCPUs (AMD EPYC).", "phono3py and FourPhonon, phonon Boltzmann transport with three-phonon scattering and randomly sampled four-phonon processes, after a fit of force constants to given forces (15 atoms, 450 three-phonon q-points): 4.7 min on 16 vCPUs (Intel Xeon).", "Together these used 5.4 vCPU-hours."]}}